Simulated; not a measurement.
{"formula": "La2Zn2In", "space_group": "P4/mbm", "property": "Bader charges", "method": {"name": "r²SCAN, with Bader's analysis of the density", "program": "our DFT code", "known_error": "In our tests on over 100 crystals, our DFT code's and VASP's mean charges of an element differed by 0.01 e in the median, and by about 0.3 e at most, in perchlorates, where our DFT code's match a calculation with all the electrons."}, "notes": ["A Bader charge is not an oxidation state: in a salt it's usually smaller, and in an alloy it also counts how the atoms share the space.", "Our own script averages the atoms' charges, and gives any maximum of the density on a bond between two like atoms of a non-metal or metalloid to those atoms.", "Electrons between the atoms, as in an electride, count as an atom's unless the density has a maximum there."], "caution": "The crystal's structure or ground state is in some doubt; see the notes after the results.", "values": {"mean_charges_e": {"La": 1.16, "Zn": -0.73, "In": -0.86}, "mean_basin_volumes_Å3": {"La": 25.7, "Zn": 22.3, "In": 32.2}}, "structure": {"cell": {"a": 7.32, "c": 4.785}, "sites": [["La", "4g", 0.1754, 0.6754, 0], ["Zn", "4h", 0.3766, 0.8766, 0.5], ["In", "2b", 0, 0, 0.5]], "relaxed_in": "r²SCAN", "starting_structure": "a calculated one from the Alexandria database"}, "ground_state": {"method": "r²SCAN", "program": "our DFT code", "energy_above_hull_meV_per_atom": 28, "magnetic_order": "ferromagnetic", "kind_of_order_is_decided_in_this_method": false}, "notes_on_the_results": {"notes": ["The remaining notes are on the crystal's structure and ground state.", "Another structure of this formula, one from Alexandria in space group Cmmm, lies 6 meV per atom below the crystal.", "The magnetic order is undecided, since the lowest states are too close to rank with confidence. DFT often gives a metal weak moments that the real one lacks, so this one's may not be real."]}, "run_times": {"this_property": ["Our DFT code, r²SCAN single point with Bader charges (10 atoms, 350 k-points, spin-polarised): 30 s on 16 vCPUs (AMD EPYC)."]}}